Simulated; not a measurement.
{"formula": "Sc2(CN2)3", "space_group": "R-3c", "property": "Seebeck coefficient against doping and temperature", "of": {"carriers": "holes"}, "method": {"name": "Boltzmann equation at a constant relaxation time, on r²SCAN's bands with spin–orbit coupling", "program": "The DFT code and BoltzTraP2 26.3.1", "known_error": "In our only tests with gaps over 1 eV in r²SCAN, on three oxides and TiCoSb, whose gaps reach 2.2 eV, it fell short of all 14 measured coefficients, typically by a third. Our checks add no k-points between the lines that a note describes, so a value can occasionally be off by several times what they show, above all where many bands cross near an edge, as in a supercell."}, "notes": ["Each mass is that of one parabolic band with as many holes and the same conductivity or Seebeck coefficient.", "The values without an axis are for grains of all orientations side by side.", "While one sign of carrier conducts, the coefficient depends on how the relaxation time changes with energy, and not on its length. The second set of values has scattering in proportion to the density of states, which in doped crystals missed measurements by more, nearly always falling short, and sometimes had the wrong sign.", "Doping only moves the Fermi level in the static crystal's bands, which is crude at 10²¹ per cm³. Phonon drag and polarons are left out, and whether the crystal can be so doped or so heated isn't calculated.", "The remaining notes are on the crystal's structure and ground state.", "The gap in r²SCAN is typically 20 to 30% too narrow, by our tests."], "caution": "Some of these results are doubtful; see the notes after them.", "structure": {"cell": {"a": 5.958, "c": 28.96}, "sites": [["Sc", "12c", 0, 0, 0.1649], ["C", "18e", 0.3026, 0, 0.25], ["N", "36f", 0.0011, 0.4021, 0.957]], "relaxed_in": "r²SCAN", "starting_structure": "a calculated one from the Materials Project"}, "values": {"net_doping_per_cm3": [1e+18, 1e+19, 1e+20, 1e+21], "seebeck_coefficient_microvolt_per_K": {"300 K": [790, 592, 393, 197], "600 K": [837, 639, 440, 241], "900 K": [860, 662, 464, 264]}, "seebeck_coefficient_with_scattering_by_density_of_states_microvolt_per_K": {"300 K": [772, 574, 376, 187], "600 K": [836, 638, 439, 242], "900 K": [863, 665, 466, 267]}, "seebeck_coefficient_by_axis_microvolt_per_K": {"a": {"300 K": [816, 618, 419, 220], "600 K": [854, 656, 457, 256], "900 K": [877, 678, 480, 280]}, "c": {"300 K": [776, 578, 380, 184], "600 K": [826, 627, 429, 229], "900 K": [848, 649, 451, 251]}}, "conductivity_over_relaxation_time_1e18_per_ohm_m_s": {"300 K": [0.011, 0.11, 1.1, 11], "600 K": [0.0085, 0.085, 0.84, 8.1], "900 K": [0.0068, 0.068, 0.68, 6.6]}, "conductivity_over_relaxation_time_by_axis_1e18_per_ohm_m_s": {"a": {"300 K": [0.0058, 0.058, 0.58, 5.8], "600 K": [0.0052, 0.052, 0.52, 5.1], "900 K": [0.0045, 0.045, 0.45, 4.4]}, "c": {"300 K": [0.022, 0.22, 2.2, 20], "600 K": [0.015, 0.15, 1.5, 14], "900 K": [0.011, 0.11, 1.1, 11]}}, "fermi_level_below_the_valence_band_top_eV": {"300 K": [-0.18, -0.13, -0.07, 0.0], "600 K": [-0.41, -0.3, -0.18, -0.05], "900 K": [-0.66, -0.48, -0.3, -0.12]}, "conductivity_mass_in_electron_masses": {"300 K": [2.5, 2.5, 2.5, 2.7], "600 K": [3.3, 3.3, 3.3, 3.5], "900 K": [4.1, 4.1, 4.2, 4.3]}, "seebeck_mass_in_electron_masses": {"300 K": [9.9, 9.9, 9.9, 9.4], "600 K": [7.2, 7.2, 7.1, 6.8], "900 K": [5.7, 5.7, 5.7, 5.5]}, "highest_power_factor_over_relaxation_time_1e10_W_per_m_K2_s": {"300 K": 41, "600 K": 47, "900 K": 46}, "doping_at_that_power_factor_per_cm3": {"300 K": 1e+21, "600 K": 1e+21, "900 K": 1e+21}, "seebeck_coefficient_at_that_power_factor_microvolt_per_K": {"300 K": 197, "600 K": 241, "900 K": 264}, "gap_of_these_bands_eV": 3.68}, "ground_state": {"method": "r²SCAN", "program": "dft", "energy_above_hull_meV_per_atom": 0, "magnetic_order": "none"}, "notes_on_the_results": {"notes": ["The bands have a gap of 3.68 eV, against a gap of 3.68 eV without spin–orbit coupling.", "Within 0.3 eV of their top, the valence bands have maxima at the zone-boundary point k = (0, 0.5, 1) (3 valleys), at a point near k = (0, 0, 0.83) (2 valleys, 0.02 eV lower), at a point near k = (0.28, 0.28, 1.5) (2 valleys, 0.04 eV lower) and at the zone-boundary point k = (0, 0.5, 1) (3 valleys, 0.12 eV lower). Here k is in the reciprocal axes of the conventional cell. Valleys with a barrier of under 15 meV between them count as one. Where two bands cross, the interpolation can make the crossing look like a valley.", "The sums count the calculated bands' states within 1.2 eV of the band edges, with BoltzTraP2's limit on the Fermi function's argument (fd._FD_XMAX) set to 60. For the second set, our script finds the mean squared velocity at each energy in bins of 0.005 meV, on up to eight randomly shifted k-meshes.", "BoltzTraP2 interpolated the bands from 552 k-points that symmetry leaves distinct, and misses further points near the edges by about 1 meV. The crystal's lattice planes lie up to 9.7 Å apart, so each k-point near a band edge was put on a line of 16 across the zone, at right angles to those planes. As a check, the sums were repeated with lines of half as many, and with a Fourier series that is smoother from one line to the next, each time with other random shifts. That changes the given tables of Seebeck coefficients and conductivities by 2% or less, with a coefficient's size taken as at least 86 μV/K and at most 500.", "The highest power factor is sought among the dopings of 10¹⁷ to 10²¹ per cm³ that give the coefficient the carriers' own sign, and leave the Fermi level within 0.5 eV of the gap. At 300, 600 and 900 K it is still rising at one of those limits."]}, "run_times": {"this_property": ["r²SCAN+SOC single point with band energies, 5 runs (22 atoms, 32 k-points): from 19 s (bands at 28 k-points) to 2.1 min (bands at 183 k-points) on 16 vCPUs, summing to 5.6 min.", "BoltzTraP2, band interpolation and Boltzmann transport, 3 runs (22 atoms, 21 bands): from 22 s (420 irreducible k-points) to 23 s (552 irreducible k-points) on 4 vCPUs (AMD EPYC), summing to 68 s.", "BoltzTraP2, band interpolation and search for valleys (22 atoms, 21 bands, 193 irreducible k-points): 3 s on 4 vCPUs (AMD EPYC).", "Together these used 94 vCPU-minutes."]}}